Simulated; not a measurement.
{"formula": "CaGa2", "space_group": "P6_3/mmc", "property": "Seebeck coefficient against doping and temperature", "of": {"carriers": "holes"}, "method": {"name": "Boltzmann equation at a constant relaxation time, on r²SCAN's bands with spin–orbit coupling", "program": "The DFT code and BoltzTraP2 26.3.1", "known_error": "In our tests on six undoped semimetals at 300 K, it had the wrong sign in four, and missed the measured coefficients by 9 to 177 μV/K. In later tests with the DFT code on ScAs and WSi₂, whose bands overlap by over 1 eV, it had the right signs, and missed their small coefficients by up to 7 μV/K. Our only test on a doped crystal whose bands overlap by over 0.1 eV in r²SCAN was Cu₃SbSe₄, which is really a semiconductor, and there it missed measured coefficients by up to 340 μV/K."}, "notes": ["Each mass is that of one parabolic band with as many holes and the same conductivity or Seebeck coefficient. Those are of the holes alone, and count the undoped crystal's own among them.", "The values without an axis are for grains of all orientations side by side.", "While one sign of carrier conducts, the coefficient depends on how the relaxation time changes with energy, and not on its length. The second set of values has scattering in proportion to the density of states, which in doped crystals missed measurements by more, nearly always falling short, and sometimes had the wrong sign. Among undoped semimetals it had the measured sign in CoSi, NbP, NbAs, TaAs and ScAs, but on r²SCAN's bands not in Fe₂VAl.", "Doping only moves the Fermi level in the static crystal's bands, which is crude at 10²¹ per cm³. Phonon drag and polarons are left out, and whether the crystal can be so doped or so heated isn't calculated."], "caution": "Some of these results are doubtful; see the notes after them.", "structure": {"cell": {"a": 4.443, "c": 7.363}, "sites": [["Ca", "2b", 0, 0, 0.25], ["Ga", "4f", "1/3", "2/3", 0.0433]], "relaxed_in": "r²SCAN", "starting_structure": "a calculated one from the Materials Project"}, "values": {"net_doping_per_cm3": [1e+18, 1e+19, 1e+20, 1e+21], "seebeck_coefficient_microvolt_per_K": {"300 K": [-12, -12, -10, 14], "600 K": [-26, -26, -22, 23], "900 K": [-36, -36, -31, 27]}, "seebeck_coefficient_with_scattering_by_density_of_states_microvolt_per_K": {"300 K": [3, 3, 1, 4], "600 K": [6, 6, 6, 9], "900 K": [7, 7, 8, 11]}, "seebeck_coefficient_by_axis_microvolt_per_K": {"a": {"300 K": [-18, -18, -17, 12], "600 K": [-37, -37, -34, 18], "900 K": [-51, -51, -47, 17]}, "c": {"300 K": [13, 13, 13, 16], "600 K": [20, 20, 23, 33], "900 K": [23, 23, 28, 48]}}, "conductivity_over_relaxation_time_1e18_per_ohm_m_s": {"300 K": [75, 75, 73, 75], "600 K": [78, 78, 75, 77], "900 K": [83, 82, 80, 81]}, "conductivity_over_relaxation_time_by_axis_1e18_per_ohm_m_s": {"a": {"300 K": [91, 91, 86, 75], "600 K": [94, 94, 89, 78], "900 K": [99, 99, 95, 83]}, "c": {"300 K": [43, 44, 45, 75], "600 K": [45, 45, 47, 76], "900 K": [49, 49, 50, 78]}}, "undoped_seebeck_coefficient_microvolt_per_K": {"300 K": -12, "600 K": -26, "900 K": -36}, "undoped_seebeck_coefficient_with_scattering_by_density_of_states_microvolt_per_K": {"300 K": 3, "600 K": 6, "900 K": 7}, "undoped_seebeck_coefficient_by_axis_microvolt_per_K": {"a": {"300 K": -18, "600 K": -37, "900 K": -51}, "c": {"300 K": 13, "600 K": 20, "900 K": 23}}, "undoped_conductivity_over_relaxation_time_1e18_per_ohm_m_s": {"300 K": 75, "600 K": 78, "900 K": 83}, "undoped_conductivity_over_relaxation_time_by_axis_1e18_per_ohm_m_s": {"a": {"300 K": 91, "600 K": 94, "900 K": 99}, "c": {"300 K": 43, "600 K": 45, "900 K": 49}}, "undoped_carriers_of_each_sign_per_cm3": {"300 K": 3.5e+20, "600 K": 3.8e+20, "900 K": 4.2e+20}, "fermi_level_below_the_valence_band_top_eV": {"300 K": [0.56, 0.56, 0.58, 0.83], "600 K": [0.56, 0.56, 0.59, 0.83], "900 K": [0.57, 0.58, 0.6, 0.82]}, "conductivity_mass_in_electron_masses": {"300 K": [0.27, 0.27, 0.28, 0.38], "600 K": [0.28, 0.28, 0.28, 0.38], "900 K": [0.29, 0.29, 0.3, 0.39]}, "seebeck_mass_in_electron_masses": {"300 K": [0.4, 0.4, 0.41, 0.51], "600 K": [0.4, 0.4, 0.41, 0.53], "900 K": [0.43, 0.43, 0.43, 0.56]}, "highest_power_factor_over_relaxation_time_1e10_W_per_m_K2_s": {"300 K": 1.4, "600 K": 4.0, "900 K": 6.0}, "doping_at_that_power_factor_per_cm3": {"300 K": 1e+21, "600 K": 1e+21, "900 K": 1e+21}, "seebeck_coefficient_at_that_power_factor_microvolt_per_K": {"300 K": 14, "600 K": 23, "900 K": 27}, "overlap_of_these_bands_eV": 0.78}, "ground_state": {"method": "r²SCAN", "program": "dft", "energy_above_hull_meV_per_atom": 0, "magnetic_order": "none"}, "notes_on_the_results": {"notes": ["The undoped crystal's own electrons and holes change the coefficient by 10 μV/K or more up to 10²⁰ per cm³ at 300 K, up to 10²⁰ at 600 K and up to 10²¹ at 900 K, and the second set's often at heavier doping and lower temperature too. Those values, of which some even have their sign reversed, hang on the overlap, and on giving electrons and holes the same relaxation time. r²SCAN can close a real gap. HSE06 gives these bands no gap.", "The bands have an overlap of 0.78 eV, against an overlap of 0.84 eV without spin–orbit coupling. A narrow gap or an overlap can change much with the method, and these results with it.", "Within 0.3 eV of their top, the valence bands have maxima at Γ (one valley) and at Γ (one valley, 0.23 eV lower).", "BoltzTraP2 interpolated the bands from 700 k-points that symmetry leaves distinct, and misses further points in and around the overlap by about 4 meV.", "If the real crystal has a gap, even HSE06 may leave it too narrow or closed, since the structure was relaxed without one, which can move the bonds that set it.", "The undoped values hang on the overlap, and the coefficient above all on the assumption that electrons and holes have the same relaxation time. At 300, 600 and 900 K the two sets disagree even in its sign, so the bands alone don't settle it.", "The highest power factor is sought among the dopings of 10¹⁷ to 10²¹ per cm³ that give the coefficient the carriers' own sign, and leave the Fermi level within 0.5 eV of the overlap. At 300, 600 and 900 K it is still rising at one of those limits. At 300, 600 and 900 K its coefficient is under 100 μV/K in size, so the carriers' own conduction of heat would leave a poor thermoelectric."]}, "run_times": {"this_property": ["r²SCAN+SOC single point with band energies, 4 runs (6 atoms, 600 k-points): from 9 s (bands at 36 k-points) to 33 s (bands at 243 k-points) on 16 vCPUs (AMD EPYC), summing to 96 s.", "BoltzTraP2, band interpolation and Boltzmann transport (6 atoms, 11 bands, 700 irreducible k-points): 34 s on 4 vCPUs (Intel Xeon).", "BoltzTraP2, band interpolation and search for valleys (6 atoms, 11 bands, 700 irreducible k-points): 29 s on 4 vCPUs (Intel Xeon).", "Together these used 30 vCPU-minutes."]}}